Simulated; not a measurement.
{"series": "on hydroxylated bixbyite In₂O₃(111), with 3.4 bridging OH per nm²: SnL₄ binds at O–H and loses L as HL", "what_changes": "the ligand L", "about": "These values are gathered from the members' own records, and the series may have further members that aren't given here. A pair of members is compared in the methods that have both. The methods disagree on it if two put it in opposite orders, each by more than any stated margin, and it's otherwise too close to tell if one is within that margin. Signs are counted likewise. A percentage is null where the mean size is within the margin. Agreement between methods doesn't show that they're right.", "quantities": [{"quantity": "the barrier from the lowest earlier minimum on the surface to the saddle, in eV"}, {"quantity": "the largest rise on the whole way from the reactants to the products, any desorption included, in eV", "methods_and_checks": ["Plane-wave PAW DFT on slabs in the DFT code, with no zero-point terms. A learned potential proposed the structures, r²SCAN+rVV10 converged them, and any other method is a single point on those. This sort of step missed our check against measurements. Against 4 measured apparent activation energies, of silanes with silica's OH and of water with Al–CH₃, with zero-point terms added, r²SCAN+rVV10 was off by 0.27 eV on average (31% of their mean size), and too low in 2. On the same structures the error was 0.26 eV (30%) in HSE06-D3(BJ), 0.28 eV (33%) in rev-vdW-DF2, 0.48 eV (56%) in RPBE. Of 5 differences over 0.3 eV between those cases, r²SCAN+rVV10 had the right sign in 3, and was off by 0.45 eV (55%) on average. One reference was measured in supercritical CO₂, and one is our slope through two measured rates. No barrier of a metal precursor, or on a nitride, was checked. As a rough test of energies, one molecule's ligand exchanges in r²SCAN+rVV10 released this share of a whole cycle's measured heat, which includes the film's condensation: 72% for Al₂O₃. RPBE has no dispersion term, so can put a state that dispersion binds, as it does a large adsorbed molecule, far too high. The methods' agreement is therefore also counted without it."], "members": [{"member": "Br", "note": "Its own record lists a doubt. Its barrier is out of a deeper well, in which a ligand has passed to the surface.", "r²SCAN+rVV10": 2.29, "HSE06-D3(BJ)": 2.37, "rev-vdW-DF2": 2.04, "RPBE": 1.52, "ωB97M-V": 2.34}, {"member": "Cl", "note": "Its own record lists a doubt.", "r²SCAN+rVV10": 1.51, "HSE06-D3(BJ)": 1.46, "rev-vdW-DF2": 1.34, "RPBE": 1.15, "ωB97M-V": 1.51}, {"member": "I", "note": "Its own record lists a doubt.", "r²SCAN+rVV10": 1.84, "HSE06-D3(BJ)": 2.04, "rev-vdW-DF2": 1.53, "RPBE": 1.61}, {"member": "Me", "r²SCAN+rVV10": 0.98, "HSE06-D3(BJ)": 1.06, "rev-vdW-DF2": 1.14, "RPBE": 1.85}, {"member": "OMe (monomer)", "note": "Its own record lists a doubt.", "r²SCAN+rVV10": 1.83, "HSE06-D3(BJ)": 1.65, "rev-vdW-DF2": 1.54, "RPBE": 0.91, "ωB97M-V": 1.83}], "agreement": {"margin": 0.03, "all methods but RPBE": {"on_each_member's_sign": {"agree": 5, "disagree": 0}, "on_each_pair's_order": {"agree": 9, "disagree": 0, "too_close_to_tell": 1}}, "all methods": {"on_each_member's_sign": {"agree": 5, "disagree": 0}, "on_each_pair's_order": {"agree": 3, "disagree": 6, "too_close_to_tell": 1}}, "HSE06-D3(BJ) against r²SCAN+rVV10": {"on_each_member's_sign": {"agree": 5, "disagree": 0}, "on_each_pair's_order": {"agree": 9, "disagree": 0, "too_close_to_tell": 1}, "mean_difference": 0.026, "mean_absolute_difference_as_percent_of_the_mean_size": 7.0, "mean_absolute_difference_in_changes_between_members_as_percent_of_their_mean_size": 30.2}, "rev-vdW-DF2 against r²SCAN+rVV10": {"on_each_member's_sign": {"agree": 5, "disagree": 0}, "on_each_pair's_order": {"agree": 9, "disagree": 0, "too_close_to_tell": 1}, "mean_difference": -0.172, "mean_absolute_difference_as_percent_of_the_mean_size": 14.0, "mean_absolute_difference_in_changes_between_members_as_percent_of_their_mean_size": 35.9}, "ωB97M-V against r²SCAN+rVV10": {"on_each_member's_sign": {"agree": 3, "disagree": 0}, "on_each_pair's_order": {"agree": 3, "disagree": 0}, "mean_difference": 0.0167, "mean_absolute_difference_as_percent_of_the_mean_size": 0.9, "mean_absolute_difference_in_changes_between_members_as_percent_of_their_mean_size": 6.4}, "RPBE against r²SCAN+rVV10": {"on_each_member's_sign": {"agree": 5, "disagree": 0}, "on_each_pair's_order": {"agree": 3, "disagree": 6, "too_close_to_tell": 1}, "mean_difference": -0.282, "mean_absolute_difference_as_percent_of_the_mean_size": 37.3, "mean_absolute_difference_in_changes_between_members_as_percent_of_their_mean_size": 139.7}}}, {"quantity": "the saddle's energy from the gas, in eV", "methods_and_checks": ["Plane-wave PAW DFT on slabs in the DFT code, with no zero-point terms. A learned potential proposed the structures, r²SCAN+rVV10 converged them, and any other method is a single point on those. This sort of step missed our check against measurements. Against 4 measured apparent activation energies, of silanes with silica's OH and of water with Al–CH₃, with zero-point terms added, r²SCAN+rVV10 was off by 0.27 eV on average (31% of their mean size), and too low in 2. On the same structures the error was 0.26 eV (30%) in HSE06-D3(BJ), 0.28 eV (33%) in rev-vdW-DF2, 0.48 eV (56%) in RPBE. Of 5 differences over 0.3 eV between those cases, r²SCAN+rVV10 had the right sign in 3, and was off by 0.45 eV (55%) on average. One reference was measured in supercritical CO₂, and one is our slope through two measured rates. No barrier of a metal precursor, or on a nitride, was checked. As a rough test of energies, one molecule's ligand exchanges in r²SCAN+rVV10 released this share of a whole cycle's measured heat, which includes the film's condensation: 72% for Al₂O₃. RPBE has no dispersion term, so can put a state that dispersion binds, as it does a large adsorbed molecule, far too high. The methods' agreement is therefore also counted without it."], "members": [{"member": "Br", "note": "Its own record lists a doubt. Its barrier is out of a deeper well, in which a ligand has passed to the surface. Its saddle is very loose, or another motion's.", "r²SCAN+rVV10": -0.53, "HSE06-D3(BJ)": -0.75, "rev-vdW-DF2": -0.19, "RPBE": 1.08, "ωB97M-V": -0.45}, {"member": "Cl", "note": "Its own record lists a doubt.", "r²SCAN+rVV10": -0.57, "HSE06-D3(BJ)": -0.69, "rev-vdW-DF2": -0.27, "RPBE": 0.97, "ωB97M-V": -0.5}, {"member": "I", "note": "Its value was withheld."}, {"member": "Me", "r²SCAN+rVV10": 0.24, "HSE06-D3(BJ)": 0.23, "rev-vdW-DF2": 0.59, "RPBE": 1.85}, {"member": "OMe (monomer)", "note": "Its own record lists a doubt. Its saddle is very loose, or another motion's.", "r²SCAN+rVV10": -2.35, "HSE06-D3(BJ)": -2.18, "rev-vdW-DF2": -1.66, "RPBE": 0.42, "ωB97M-V": -2.33}], "agreement": {"margin": 0.03, "all methods but RPBE": {"on_each_member's_sign": {"agree": 4, "disagree": 0}, "on_each_pair's_order": {"agree": 5, "disagree": 1}}, "all methods": {"on_each_member's_sign": {"agree": 1, "disagree": 3}, "on_each_pair's_order": {"agree": 5, "disagree": 1}}, "HSE06-D3(BJ) against r²SCAN+rVV10": {"on_each_member's_sign": {"agree": 4, "disagree": 0}, "on_each_pair's_order": {"agree": 5, "disagree": 1}, "mean_difference": -0.045, "mean_absolute_difference_as_percent_of_the_mean_size": 14.1, "mean_absolute_difference_in_changes_between_members_as_percent_of_their_mean_size": 16.4}, "rev-vdW-DF2 against r²SCAN+rVV10": {"on_each_member's_sign": {"agree": 4, "disagree": 0}, "on_each_pair's_order": {"agree": 6, "disagree": 0}, "mean_difference": 0.42, "mean_absolute_difference_as_percent_of_the_mean_size": 45.5, "mean_absolute_difference_in_changes_between_members_as_percent_of_their_mean_size": 15.1}, "ωB97M-V against r²SCAN+rVV10": {"on_each_member's_sign": {"agree": 3, "disagree": 0}, "on_each_pair's_order": {"agree": 3, "disagree": 0}, "mean_difference": 0.0567, "mean_absolute_difference_as_percent_of_the_mean_size": 4.9, "mean_absolute_difference_in_changes_between_members_as_percent_of_their_mean_size": 3.3}, "RPBE against r²SCAN+rVV10": {"on_each_member's_sign": {"agree": 1, "disagree": 3}, "on_each_pair's_order": {"agree": 6, "disagree": 0}, "mean_difference": 1.88, "mean_absolute_difference_as_percent_of_the_mean_size": 204.1, "mean_absolute_difference_in_changes_between_members_as_percent_of_their_mean_size": 47.2}}}, {"quantity": "the adsorption energy, in eV", "methods_and_checks": ["Plane-wave PAW DFT on slabs in the DFT code, with no zero-point terms. A learned potential proposed the structures, r²SCAN+rVV10 converged them, and any other method is a single point on those. This sort of step missed our check against measurements. Against 4 measured apparent activation energies, of silanes with silica's OH and of water with Al–CH₃, with zero-point terms added, r²SCAN+rVV10 was off by 0.27 eV on average (31% of their mean size), and too low in 2. On the same structures the error was 0.26 eV (30%) in HSE06-D3(BJ), 0.28 eV (33%) in rev-vdW-DF2, 0.48 eV (56%) in RPBE. Of 5 differences over 0.3 eV between those cases, r²SCAN+rVV10 had the right sign in 3, and was off by 0.45 eV (55%) on average. One reference was measured in supercritical CO₂, and one is our slope through two measured rates. No barrier of a metal precursor, or on a nitride, was checked. As a rough test of energies, one molecule's ligand exchanges in r²SCAN+rVV10 released this share of a whole cycle's measured heat, which includes the film's condensation: 72% for Al₂O₃. RPBE has no dispersion term, so can put a state that dispersion binds, as it does a large adsorbed molecule, far too high. The methods' agreement is therefore also counted without it."], "members": [{"member": "Br", "note": "Its own record lists a doubt. In its adsorbed state a bond of the surface's own has already changed. Its barrier is out of a deeper well, in which a ligand has passed to the surface.", "r²SCAN+rVV10": -1.84, "HSE06-D3(BJ)": -2.06, "rev-vdW-DF2": -1.36, "RPBE": 0.06, "ωB97M-V": -1.81}, {"member": "Cl", "note": "Its own record lists a doubt.", "r²SCAN+rVV10": -1.96, "HSE06-D3(BJ)": -2.06, "rev-vdW-DF2": -1.54, "RPBE": -0.17, "ωB97M-V": -1.92}, {"member": "I", "note": "Its own record lists a doubt. In its adsorbed state a bond of the surface's own has already changed.", "r²SCAN+rVV10": -1.74, "HSE06-D3(BJ)": -2.11, "rev-vdW-DF2": -1.27, "RPBE": 0.37}, {"member": "Me", "r²SCAN+rVV10": -0.74, "HSE06-D3(BJ)": -0.83, "rev-vdW-DF2": -0.56, "RPBE": 0.37}, {"member": "OMe (monomer)", "note": "Its own record lists a doubt. In its adsorbed state a bond of the surface's own has already changed.", "r²SCAN+rVV10": -3.61, "HSE06-D3(BJ)": -3.44, "rev-vdW-DF2": -2.74, "RPBE": -0.49, "ωB97M-V": -3.6}], "agreement": {"margin": 0.03, "all methods but RPBE": {"on_each_member's_sign": {"agree": 5, "disagree": 0}, "on_each_pair's_order": {"agree": 7, "disagree": 2, "too_close_to_tell": 1}}, "all methods": {"on_each_member's_sign": {"agree": 2, "disagree": 3}, "on_each_pair's_order": {"agree": 6, "disagree": 2, "too_close_to_tell": 2}}, "HSE06-D3(BJ) against r²SCAN+rVV10": {"on_each_member's_sign": {"agree": 5, "disagree": 0}, "on_each_pair's_order": {"agree": 7, "disagree": 2, "too_close_to_tell": 1}, "mean_difference": -0.122, "mean_absolute_difference_as_percent_of_the_mean_size": 9.6, "mean_absolute_difference_in_changes_between_members_as_percent_of_their_mean_size": 20.3}, "rev-vdW-DF2 against r²SCAN+rVV10": {"on_each_member's_sign": {"agree": 5, "disagree": 0}, "on_each_pair's_order": {"agree": 10, "disagree": 0}, "mean_difference": 0.484, "mean_absolute_difference_as_percent_of_the_mean_size": 24.5, "mean_absolute_difference_in_changes_between_members_as_percent_of_their_mean_size": 24.2}, "ωB97M-V against r²SCAN+rVV10": {"on_each_member's_sign": {"agree": 3, "disagree": 0}, "on_each_pair's_order": {"agree": 3, "disagree": 0}, "mean_difference": 0.0267, "mean_absolute_difference_as_percent_of_the_mean_size": 1.1, "mean_absolute_difference_in_changes_between_members_as_percent_of_their_mean_size": 1.7}, "RPBE against r²SCAN+rVV10": {"on_each_member's_sign": {"agree": 2, "disagree": 3}, "on_each_pair's_order": {"agree": 9, "disagree": 0, "too_close_to_tell": 1}, "mean_difference": 2.01, "mean_absolute_difference_as_percent_of_the_mean_size": 101.4, "mean_absolute_difference_in_changes_between_members_as_percent_of_their_mean_size": 72.8}}}, {"quantity": "the reaction energy, in eV", "methods_and_checks": ["Plane-wave PAW DFT on slabs in the DFT code, with no zero-point terms. A learned potential proposed the structures, r²SCAN+rVV10 converged them, and any other method is a single point on those. This sort of step missed our check against measurements. Against 4 measured apparent activation energies, of silanes with silica's OH and of water with Al–CH₃, with zero-point terms added, r²SCAN+rVV10 was off by 0.27 eV on average (31% of their mean size), and too low in 2. On the same structures the error was 0.26 eV (30%) in HSE06-D3(BJ), 0.28 eV (33%) in rev-vdW-DF2, 0.48 eV (56%) in RPBE. Of 5 differences over 0.3 eV between those cases, r²SCAN+rVV10 had the right sign in 3, and was off by 0.45 eV (55%) on average. One reference was measured in supercritical CO₂, and one is our slope through two measured rates. No barrier of a metal precursor, or on a nitride, was checked. As a rough test of energies, one molecule's ligand exchanges in r²SCAN+rVV10 released this share of a whole cycle's measured heat, which includes the film's condensation: 72% for Al₂O₃. RPBE has no dispersion term, so can put a state that dispersion binds, as it does a large adsorbed molecule, far too high. The methods' agreement is therefore also counted without it."], "members": [{"member": "Br", "note": "Its own record lists a doubt. Its barrier is out of a deeper well, in which a ligand has passed to the surface.", "r²SCAN+rVV10": -0.43, "HSE06-D3(BJ)": -0.64, "rev-vdW-DF2": -0.22, "RPBE": 0.58, "ωB97M-V": -0.4}, {"member": "Cl", "note": "Its own record lists a doubt.", "r²SCAN+rVV10": -0.66, "HSE06-D3(BJ)": -0.83, "rev-vdW-DF2": -0.46, "RPBE": 0.26, "ωB97M-V": -0.62}, {"member": "I", "note": "Its own record lists a doubt.", "r²SCAN+rVV10": -0.29, "HSE06-D3(BJ)": -0.55, "rev-vdW-DF2": -0.08, "RPBE": 0.86}, {"member": "Me", "r²SCAN+rVV10": -1.25, "HSE06-D3(BJ)": -1.28, "rev-vdW-DF2": -1.14, "RPBE": -0.42}, {"member": "OMe (monomer)", "note": "Its own record lists a doubt.", "r²SCAN+rVV10": -1.88, "HSE06-D3(BJ)": -2.03, "rev-vdW-DF2": -1.45, "RPBE": -0.27, "ωB97M-V": -1.86}], "agreement": {"margin": 0.03, "all methods but RPBE": {"on_each_member's_sign": {"agree": 5, "disagree": 0}, "on_each_pair's_order": {"agree": 10, "disagree": 0}}, "all methods": {"on_each_member's_sign": {"agree": 2, "disagree": 3}, "on_each_pair's_order": {"agree": 9, "disagree": 1}}, "HSE06-D3(BJ) against r²SCAN+rVV10": {"on_each_member's_sign": {"agree": 5, "disagree": 0}, "on_each_pair's_order": {"agree": 10, "disagree": 0}, "mean_difference": -0.164, "mean_absolute_difference_as_percent_of_the_mean_size": 18.2, "mean_absolute_difference_in_changes_between_members_as_percent_of_their_mean_size": 13.0}, "rev-vdW-DF2 against r²SCAN+rVV10": {"on_each_member's_sign": {"agree": 5, "disagree": 0}, "on_each_pair's_order": {"agree": 10, "disagree": 0}, "mean_difference": 0.232, "mean_absolute_difference_as_percent_of_the_mean_size": 25.7, "mean_absolute_difference_in_changes_between_members_as_percent_of_their_mean_size": 16.2}, "ωB97M-V against r²SCAN+rVV10": {"on_each_member's_sign": {"agree": 3, "disagree": 0}, "on_each_pair's_order": {"agree": 3, "disagree": 0}, "mean_difference": 0.03, "mean_absolute_difference_as_percent_of_the_mean_size": 3.0, "mean_absolute_difference_in_changes_between_members_as_percent_of_their_mean_size": 1.4}, "RPBE against r²SCAN+rVV10": {"on_each_member's_sign": {"agree": 2, "disagree": 3}, "on_each_pair's_order": {"agree": 9, "disagree": 1}, "mean_difference": 1.1, "mean_absolute_difference_as_percent_of_the_mean_size": 122.4, "mean_absolute_difference_in_changes_between_members_as_percent_of_their_mean_size": 44.7}}}]}